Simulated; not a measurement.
{"formula": "Ca2YRhO6", "space_group": "P2_1/c", "property": "orbital make-up of the electronic states", "method": {"name": "r²SCAN, with Löwdin's projections of the states", "program": "our DFT code", "known_error": "In our tests on 61 crystals, our DFT code and VASP agreed within 0.05 eV on a centre and 1 point on a share nine times in ten, but another choice of orbitals often changes a share by 10 to 60% of itself, and typically moves a centre by 0.1 eV, or by 0.3 for an early metal's d and 0.7 for a metal's p."}, "notes": ["Our DFT code projects the states on free atoms' orbitals, made orthogonal by Löwdin's method, and our own script averages over energy, so counts and shares are approximate.", "A shell's centre is the mean energy of the middle 80% of its filled states, over all its element's atoms, and its marks are the means around their 10% and 90% points. Its count includes its share of the bonds, so a formally empty shell has one too.", "What a shell has below the lowest energy that is counted, as in the 2s bands of N, O and F, is left out, so its count can be short.", "Energies are from the Fermi level, and states are counted down to −12 eV. A shell may have gaps between its marks, so its centre is a mean and needn't be a level. Weight in a distant band can pull a mark far out, and the centre too.", "Densities of states are of both spins, and are converged to about 5%, except beside narrow peaks and in dips. Those at the Fermi level are averaged over about 0.1 eV, so beside a steep edge they take in its tail.", "The rest of the states lies in shells that aren't named, such as most elements' outer s, or in no orbital, as between the atoms. Most metals' empty p shells aren't projected on, so their neighbours' counts and shares take in part of that weight.", "The empty d shell of Ca is projected on for the shares, and not for the counts.", "The d shells of Ca and Y are wide enough to take in part of the neighbours' states, so their weight in the filled states and at the Fermi level can be too high.", "The remaining notes are on the crystal's structure and ground state.", "Without a U, r²SCAN can turn an insulating oxide or halide with moments into a metal.", "r²SCAN can give a metal moments that are too large, or that the real one lacks, and can choose the wrong order."], "caution": "The crystal's structure or ground state is in some doubt; see the notes after the results.", "values": {"filled_shells": {"Y 4d": {"electrons_per_atom": 1.3, "centre_eV": -3.33, "lower_mark_eV": -5.7, "upper_mark_eV": -1.5}, "Rh 4d": {"electrons_per_atom": 6.6, "centre_eV": -4.36, "lower_mark_eV": -6.0, "upper_mark_eV": -0.6}, "O 2p": {"electrons_per_atom": 5.0, "centre_eV": -2.84, "lower_mark_eV": -5.4, "upper_mark_eV": -1.3}}, "states_at_the_fermi_level_per_eV_per_atom": 0.38, "mean_states_per_eV_per_atom_in_ranges_from_the_fermi_level": {"−1.5 to 0 eV": 0.41, "−0.3 to 0 eV": 0.27, "0 to 0.3 eV": 0.49, "0 to 1.5 eV": 0.13}, "shares_at_the_fermi_level_percent": {"Rh 4d": 52, "O 2p": 41, "Ca 3d": 2, "Y 4d": 2, "the rest": 3}, "states_at_the_fermi_level_per_eV_per_atom_of_its_element": {"Ca 3d": 0.044, "Y 4d": 0.073, "Rh 4d": 1.96, "O 2p": 0.26}}, "structure": {"cell": {"a": 5.536, "b": 5.76, "c": 9.624, "beta": 124.31}, "sites": [["Ca", "4e", 0.2676, 0.0584, 0.7495], ["Y", "2a", 0, 0, 0], ["Rh", "2d", 0.5, 0, 0.5], ["O", "4e", 0.1588, 0.0421, 0.2684], ["O", "4e", 0.27, 0.687, 0.0546], ["O", "4e", 0.3821, 0.2175, 0.062]], "relaxed_in": "r²SCAN", "starting_structure": "a calculated one from the Alexandria database"}, "ground_state": {"method": "r²SCAN", "program": "our DFT code", "energy_above_hull_meV_per_atom": 52, "magnetic_order": "ferromagnetic"}, "notes_on_the_results": {"notes": ["Within 1.5 eV of the Fermi level the density of states, per eV and atom and averaged over about 0.1 eV, is highest (1.02) at the lower end of that range. Within 1.5 eV of the Fermi level it is lowest (0.000) at +1.40 eV.", "The remaining notes are on the crystal's structure and ground state.", "The ground state leaves out spin–orbit coupling, which is strong on Rh, and can change or remove the moments, and with them the order and any gap."]}, "run_times": {"this_property": ["Our DFT code, r²SCAN single point with density of states, 2 runs (20 atoms, 210 k-points, 1,296-point k-mesh for the density of states, spin-polarised): 2.1 to 2.9 min each on 16 vCPUs (AMD EPYC).", "Of these, the runs added for the analysis of the shells (methods run: r²SCAN) used 46 vCPU-minutes.", "Of these, the runs added for the analysis of the Fermi level (methods run: r²SCAN) used 34 vCPU-minutes.", "A calculation may also rest on runs that weren't added for it."]}}